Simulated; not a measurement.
{"formula": "WFe2P12", "space_group": "Pbcn", "property": "dilute substitutional solute", "of": {"solute": "Si"}, "method": {"name": "r²SCAN supercell, relaxed in a fixed cell and corrected for its strain", "program": "dft", "known_error": "In pure non-magnetic metals, plain r²SCAN missed 22 measured heats of solution by 0.13 eV on average and up to 0.5, 32 changes of volume by 0.6 Å³ and up to 3.8, with transition metals' the worst, and 18 bindings with a vacancy by 0.07 eV and up to 0.2, and all three heats at saturation were 0.3 to 0.7 eV too high; no compound was checked."}, "notes": ["One atom of Si took the place of one of Fe or P or W in a supercell of 120 atoms that repeats every 11.4 Å, and the atoms were relaxed in the fixed cell. Each of eight unlike sites was calculated.", "An element's sites are numbered in the order in which the structure lists them.", "The values leave out spin–orbit coupling."], "caution": "Some of these results are doubtful; see the notes after them.", "values": {"replaces": "Fe", "heat_of_solution_from_its_element_eV": -0.03, "chemical_potential_of_the_replaced_atom_for_that_heat_from_its_element_eV": -1.81, "replaces_at_saturation": "P", "site_at_saturation": ["P", "8d", 0.1685, 0.017, 0.8046], "heat_of_solution_at_saturation_eV": 0.33, "change_of_volume_Å3_per_solute_atom": 8.3}, "structure": {"cell": {"a": 13.729, "b": 5.677, "c": 11.093}, "sites": [["W", "4c", 0, 0.0999, 0.25], ["Fe", "8d", 0.1505, 0.396, 0.5416], ["P", "8d", 0.0081, 0.246, 0.6016], ["P", "8d", 0.0872, 0.4375, 0.3556], ["P", "8d", 0.0916, 0.2353, 0.0611], ["P", "8d", 0.1685, 0.017, 0.8046], ["P", "8d", 0.1894, 0.3812, 0.7293], ["P", "8d", 0.2024, 0.0312, 0.5003]], "relaxed_in": "r²SCAN", "starting_structure": "a calculated one from the Materials Project"}, "ground_state": {"method": "r²SCAN", "program": "dft", "energy_above_hull_meV_per_atom": 0, "magnetic_order": "none"}, "notes_on_the_results": {"notes": ["Its heat of solution on Fe is −0.03 eV, counted from Si (space group Fd-3m). That is for the growth of the host that favours the solute most, with a chemical potential, counted from the element at 0 K, of −1.81 eV for Fe, in equilibrium with elemental P and solid WP₄ (structure by analogy). The heat would be 0.11 eV on P4, 0.16 eV on P5, 0.61 eV on P1, 0.61 eV on P2, 0.78 eV on P3, 0.91 eV on P6 and 2.00 eV on W, in the growth that favours each. So those differences needn't be site preferences. The Si prefers the site of Fe to that of P4 by 0.29 eV where the host is grown poorest in Fe, the site of P4 to that of Fe by 0.49 eV where it is poorest in P, and the site of Fe to that of P4 by 0.24 eV where it is poorest in W. At saturation the heat on P4 is 0.33 eV, with chemical potentials, counted from the elements at 0 K, of −0.22 eV for Si and −0.15 eV for P, in equilibrium with solid FeP₄ from the Materials Project, solid SiP from the Materials Project and solid WP₂ from our own calculations. That heat depends on how stable solid WP₂ really is, for which only a predicted structure was used. The higher the heat at saturation, the less dissolves.", "With the Si on Fe, relaxing moves the nearest atoms: 6 P by 0.15 Å outwards on average. The Si ends 0.10 Å off the site, and as nearest neighbours has 6 P at 2.34 to 2.41 Å. By the cell's stress and the host's bulk modulus, each atom of Si would swell the crystal by 8.3 Å³, or 58% of a mean atom's volume. For the fixed cell's strain, 0.01 eV has been taken off its energy there. This state has no moments, and no run started with one on the solute.", "On P4 the Si would change the volume by +2.4 Å³, and has 3 P at 2.24 to 2.27 Å and 1 W at 2.51 Å. On P5 it would change the volume by +2.3 Å³, and has 1 Fe at 2.19 Å and 3 P at 2.25 to 2.28 Å. On P1 it would change the volume by +1.8 Å³, and has 1 Fe at 2.27 Å, 2 P at 2.32 Å and 1 W at 2.61 Å. On P2 it would change the volume by +2.0 Å³, and has 1 Fe at 2.28 Å, 2 P at 2.29 Å and 1 W at 2.59 Å. On W it would change the volume by +5.8 Å³, and has 8 P at 2.49 to 2.78 Å.", "No site between the atoms was calculated. Each cell was relaxed again after the Si had been pushed 0.3 Å off its place, so that no symmetry could hold it. That gained no more than 0.02 eV. A lower form may still have been missed. Zero-point motion and the entropy of vibrations are left out.", "Only the neutral solute was calculated. The host's bands only touch or overlap slightly, so the real crystal may have a gap, and a charged solute may then cost less.", "The remaining notes are on the crystal's structure and ground state.", "The ground state's bands, in r²SCAN, touch or overlap only slightly, and that functional can close a real gap."]}, "run_times": {"this_property": ["Choice of a supercell, 2 runs: 1 to 2 s each on 16 vCPUs (Intel Xeon).", "r²SCAN single point, 19 runs: from 29 s (60 atoms, 180 k-points) to 18 min (120 atoms, 90 k-points) on 16 vCPUs, summing to 99 min.", "r²SCAN relaxation in a fixed cell, 24 runs (120 atoms, 12 k-points): from 57 s (4 steps) to 3.7 min (5 steps) on 16 vCPUs, summing to 46 min.", "Together these used 39 vCPU-hours.", "Its runs, timed or not, include those on the perfect crystal, but not any shared ones behind its elements' energies and its competing phases."]}}